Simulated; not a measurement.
{"formula": "Li4PuO4", "space_group": "C2/m", "property": "Bader charges", "method": {"name": "r²SCAN+U (U = 1 eV on Pu), with Bader's analysis of the density", "program": "our DFT code", "known_error": "In our tests on over 100 crystals, our DFT code's and VASP's mean charges of an element differed by 0.01 e in the median, and by about 0.3 e at most, in perchlorates, where our DFT code's match a calculation with all the electrons."}, "notes": ["A Bader charge is not an oxidation state: in a salt it's usually smaller, and in an alloy it also counts how the atoms share the space.", "Our own script averages the atoms' charges, and gives any maximum of the density on a bond between two like atoms of a non-metal or metalloid to those atoms.", "The values leave out spin–orbit coupling.", "The remaining notes are on the crystal's structure and ground state.", "With spin–orbit coupling a gap in r²SCAN+U is usually too narrow, so it needn't be nearer the real one than the gap without.", "r²SCAN+U can choose the wrong magnetic order, or give one to a crystal that really has none."], "caution": "The crystal's structure or ground state is in some doubt; see the notes after the results.", "values": {"mean_charges_e": {"Li": 0.89, "Pu": 2.25, "O": -1.46}, "mean_basin_volumes_Å3": {"Li": 3.5, "Pu": 15.6, "O": 18.8}}, "structure": {"cell": {"a": 10.295, "b": 3.282, "c": 7.574, "beta": 124.14}, "sites": [["Li", "4i", 0.1992, 0, 0.8112], ["Li", "4i", 0.3542, 0, 0.6073], ["Pu", "2a", 0, 0, 0], ["O", "4i", 0.2196, 0, 0.3067], ["O", "4i", 0.4156, 0, 0.1183]], "relaxed_in": "r²SCAN+U (U = 1 eV on Pu)", "starting_structure": "a calculated one from the Alexandria database"}, "ground_state": {"method": "r²SCAN+U", "program": "our DFT code", "energy_above_hull_meV_per_atom": 105, "magnetic_order": "antiferromagnetic"}, "notes_on_the_results": {"notes": ["The remaining notes are on the crystal's structure and ground state.", "The ground state's moments on plutonium are the spins alone, without the orbital moments that spin–orbit coupling brings. The real moments on plutonium, and their order, may be quite different, or they may vanish."]}, "run_times": {"this_property": ["Our DFT code, r²SCAN+U single point with Bader charges (18 atoms, 210 k-points, spin-polarised): 33 s on 16 vCPUs (Intel Xeon)."]}}